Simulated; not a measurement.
{"formula": "Y2Ir4SnGe3", "space_group": "P-4m2", "property": "electric field gradients and quadrupole couplings", "method": {"name": "r²SCAN", "program": "dft", "known_error": "These runs use's own PAW data, which differ from the ground state's."}, "notes": ["The gradients are for atoms at rest. Vzz is the tensor's principal value of largest size. A coupling is the size of eQVzz/h, for the isotope's tabulated quadrupole moment Q (Stone, IAEA, INDC(NDS)-0833, 2021). A site's number counts its element's sites in the structure's order.", "Spin–orbit coupling is left out, which can move the gradients at and beside Ir and Sn. In our tests it moved some heavy elements' by next to nothing, and Bi's in Bi₂Se₃ by over half."], "caution": "Some of these results are doubtful; see the notes after them.", "structure": {"cell": {"a": 4.188, "c": 10.516}, "sites": [["Y", "2g", 0, 0.5, 0.2402], ["Ir", "1a", 0, 0, 0], ["Ir", "1b", 0.5, 0.5, 0], ["Ir", "2g", 0, 0.5, 0.645], ["Sn", "1c", 0.5, 0.5, 0.5], ["Ge", "1d", 0, 0, 0.5], ["Ge", "2g", 0, 0.5, 0.8727]], "relaxed_in": "r²SCAN", "starting_structure": "a calculated one from the Alexandria database"}, "values": {"sites": {"Y": {"Vzz_1e21_V_per_m2": 3.73, "asymmetry": 0.14}, "Ir1": {"Vzz_1e21_V_per_m2": 10.7, "asymmetry": 0.0, "Vzz_axis": "along c", "isotope": "191Ir", "quadrupole_coupling_size_MHz": 211, "highest_NQR_line_MHz": 105}, "Ir2": {"Vzz_1e21_V_per_m2": 10.3, "asymmetry": 0.0, "Vzz_axis": "along c", "isotope": "191Ir", "quadrupole_coupling_size_MHz": 203, "highest_NQR_line_MHz": 101}, "Ir3": {"Vzz_1e21_V_per_m2": -8.67, "asymmetry": 0.25, "Vzz_axis": "along c (towards a neighbouring Ge)", "isotope": "191Ir", "quadrupole_coupling_size_MHz": 171, "highest_NQR_line_MHz": 86.4}, "Sn": {"Vzz_1e21_V_per_m2": -10.4, "asymmetry": 0.0}, "Ge1": {"Vzz_1e21_V_per_m2": -3.57, "asymmetry": 0.0, "isotope": "73Ge", "quadrupole_coupling_size_MHz": 16.9, "highest_NQR_line_MHz": 2.82}, "Ge2": {"Vzz_1e21_V_per_m2": -6.55, "asymmetry": 0.04, "isotope": "73Ge", "quadrupole_coupling_size_MHz": 31.1, "highest_NQR_line_MHz": 5.18}}}, "ground_state": {"method": "r²SCAN", "program": "dft", "energy_above_hull_meV_per_atom": 80, "magnetic_order": "none"}, "notes_on_the_results": {"notes": ["By Löwdin's projections in the DFT code, Ir1's d orbitals hold 8.11 electrons, and dxy + dx²−y² − (dxz + dyz)/2 − dz² is −0.19, with z along the axis of Vzz; Ir2's d orbitals hold 8.11 electrons, and dxy + dx²−y² − (dxz + dyz)/2 − dz² is −0.17, with z along the axis of Vzz; Ir3's d orbitals hold 8.22 electrons, and dxy + dx²−y² − (dxz + dyz)/2 − dz² is +0.03, with z along the axis of Vzz. These counts move charge from anions to cations, so they compare only between sites with like neighbours, and to about 0.03 electron. A positive imbalance makes Vzz more positive, but uneven p orbitals, which aren't counted, often outweigh it.", "The gradient at Ir1, Ir2 and Ir3 is less sure than the known error says.", "At Y, Sn, Ge1 and Ge2, a coarser mesh of k-points may change the gradient by up to a quarter, or by 0.04 × 10²¹ V/m² where it is small."]}, "run_times": {"this_property": ["r²SCAN single point with electric field gradients (10 atoms, 2,250 k-points): 4.4 min on 4 vCPUs (Intel Xeon).", "r²SCAN single point with electric field gradients on a coarser k-mesh as a check (10 atoms, 968 k-points): 78 s on 4 vCPUs (Intel Xeon).", "r²SCAN single point (10 atoms, 486 k-points): 34 s on 4 vCPUs (AMD EPYC).", "Together these used 25 vCPU-minutes."]}}